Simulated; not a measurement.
{"formula": "CoNb3Se6", "space_group": "P6_322", "property": "magnetic ground state among collinear orders", "method": {"name": "r²SCAN", "program": "dft", "known_error": "On metals of V to Ni other than oxides and halides in our tests, it told rightly whether a magnet has a net moment or is an antiferromagnet in 82 of 96, made strong magnets' net moments 14% too large on average, and gave moments to 13 of 22 that have no magnetic order. Its competing phases and elements may have used any of our builds. Put on one zero, their energies agreed within 0.13 meV per atom in nine of ten, but about one magnetic run in fifty ended in another state."}, "notes": ["The moments are spins alone, and a site's is that within a sphere whose radius is about 0.4 of its atom's shortest bond.", "Plain r²SCAN's moments in the antiferromagnetic metals that we tested were about right where the measured ones are large, but 1 to 2 μB too high where those are about 2 μB or less. Plain r²SCAN also gives moments, small or large, to many metals that have no magnetic order.", "Without a U, r²SCAN can turn an insulating sulfide or selenide with moments into a metal, as r²SCAN did GaV₄S₈ in our tests, though most such metals had no gap in HSE06 either.", "r²SCAN puts the magnetic metals Cr, Fe and Co too low in energy beside many of their compounds, so this crystal's energy above the hull may be too high."], "caution": "Some of these results are doubtful; see the notes after them.", "structure": {"cell": {"a": 6.054, "c": 12.59}, "sites": [["Co", "2c", "1/3", "2/3", 0.25], ["Nb", "2a", 0, 0, 0], ["Nb", "4f", "1/3", "2/3", 0.0005], ["Se", "12i", 0.003, 0.3332, 0.8687]], "relaxed_in": "r²SCAN", "starting_structure": "a calculated one from the Materials Project"}, "values": {"magnetic_order": "antiferromagnetic", "kind_of_order_is_decided_in_this_method": true, "net_moment_μB_per_formula_unit": 0.0, "site_moments_μB": {"Co": [2.12, -2.12], "Se": [0.03, -0.03]}, "list_of_orders": [{"order": "the ground state's order (spins opposed in 2/3 of the Co–Co pairs at 6.06 Å and 2/3 at 7.20 Å)", "energy_meV_per_magnetic_atom": -18.8}, {"order": "spins opposed in 2/3 of the Co–Co pairs at 6.06 Å and half at 7.20 Å", "energy_meV_per_magnetic_atom": -12.9}, {"order": "spins opposed in 2/3 of the Co–Co pairs at 6.06 Å and 1/3 at 7.20 Å", "energy_meV_per_magnetic_atom": -7.0}, {"order": "spins opposed in none of the Co–Co pairs at 6.06 Å and all at 7.20 Å", "energy_meV_per_magnetic_atom": -6.6}, {"order": "parallel spins", "energy_meV_per_magnetic_atom": 0}]}, "ground_state": {"method": "r²SCAN", "program": "dft", "energy_above_hull_meV_per_atom": 2}, "notes_on_the_results": {"notes": ["By their coarse meshes of k-points, the list's energies can be several meV off.", "Spins are opposed in 2/3 of the Co–Co pairs at 6.05 Å and in 2/3 at 7.20 Å. The spins form alternating (110) layers, 3.0 Å apart. With its spins parallel, the net moment is 2.51 μB per formula unit, which counts the spin outside the spheres too.", "This is the lowest state found from nine collinear starts. The list's distances and energies, per Co, are from rougher runs with fewer k-points, on the structure relaxed from parallel spins. With the two compared states relaxed and with the full k-points, this state lies 16.4 meV per Co below parallel spins. The list leaves out further states, from −3.9 up."]}}